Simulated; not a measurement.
{"formula": "MoSe2", "space_group": "P6_3/mmc", "property": "the elastic constants, and the bulk, shear and Young's moduli", "method": {"name": "small strains, starting from the crystal as relaxed in AM05", "program": "VASP 6.6.1", "run_in": "AM05", "as_run": ["VASP strained the relaxed crystal, in AM05."], "by_quantity": ["elastic constant C₁₁, elastic constant C₁₂, elastic constant C₁₃, elastic constant C₃₃, elastic constant C₄₄, elastic constant C₆₆: AM05; from a calculation that gave no moduli"], "in_general": "The cell is strained slightly along each independent direction, its atoms are relaxed, and the elastic constants are read from the stresses, in the ground state's own method and magnetic order. The moduli are Hill's means for a dense polycrystal at 0 K. They say how a perfect crystal gives at first, and nothing of when it yields or breaks. Our DFT code, VASP or ABINIT gives the forces and stresses, and our own scripts fit the constants to them. Outside our DFT code they also relax the atoms, and they correct VASP's stress for its cutoff."}, "notes": ["VASP strained the relaxed crystal, in AM05."], "caution": "Some of these results are doubtful; see the notes after them.", "structure": {"cell": {"a": 3.265, "c": 23.631}, "sites": [["Mo", "2c", "1/3", "2/3", 0.25], ["Se", "4f", "1/3", "2/3", 0.6797]], "relaxed_in": "AM05", "starting_structure": "a calculated one from the Materials Project"}, "values": {"bulk_modulus_in_GPa": null, "shear_modulus_in_GPa": null, "Young's_modulus_in_GPa": null}, "notes_on_the_results": {"notes": ["Elastic constants in GPa (atoms relaxed under strains of about 1%, x along a and y in the plane of a and b): C₁₁ = 101, C₁₂ = 20.9, C₁₃ = 0.1, C₃₃ = 0.3, C₄₄ = 0.1.", "Hill's mean would give a bulk modulus of 13.7 GPa and a shear modulus of 10.1 GPa. Those may be far off, and don't count as results, since the strain ε₃ costs too little to tell whether the crystal is mechanically stable."], "on_the_method": {"caveats": ["Its layers, chains or molecules are all but unbound in this functional, so its volume probably depends on where the relaxation stopped."]}}, "run_times": {"this_calculation": ["The learned potential PET-OMat, finite-difference Hessian to precondition DFT's relaxation, 5 runs (6 atoms): 7 to 10 s each on 4 vCPUs (AMD EPYC), summing to 44 s.", "VASP, AM05 relaxation in a fixed cell for the elastic constants, 5 runs (6 atoms, 162 k-points, cell with vacuum): from 4.3 min (2 steps) to 20 min (3 steps) on 16 vCPUs (AMD EPYC), summing to 60 min.", "Together these used 16 vCPU-hours."]}}